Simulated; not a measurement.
{"formula": "MnAmI6", "space_group": "C2/m", "property": "orbital make-up of the electronic states", "method": {"name": "r²SCAN+U+rVV10 (U = 1.7 eV on Mn), with Löwdin's projections of the states", "program": "our DFT code", "known_error": "In our tests on eleven compounds of Cr to Ni, VASP's U, which acts on other orbitals than our DFT code's, gave the d states 1 to 9 points more of the valence edge, in one made the lowest empty state another band's, and moved the d states' centre up by up to 0.4 eV and the anion's p down by up to 0.6 in the five where those were compared, while another choice of orbitals often changes a share by 10 to 60% of itself."}, "notes": ["Our DFT code projects the states on free atoms' orbitals, made orthogonal by Löwdin's method, and our own script averages over energy, so counts and shares are approximate.", "A shell's centre is the mean energy of the middle 80% of its filled states, over all its element's atoms, and its marks are the means around their 10% and 90% points. Its count includes its share of the bonds, so a formally empty shell has one too.", "Energies are from the Fermi level, and states are counted down to −12 eV, or −17 for Am 6d and I 5p. A shell may have gaps between its marks, so its centre is a mean and needn't be a level. Weight in a distant band can pull a mark far out, and the centre too.", "The U lowers the filled states of the shell that it acts on and raises the empty ones, so these figures depend on its size.", "In reality the 5f states of Am are much changed by spin–orbit coupling and by correlation, which are left out, so their figures are only a rough guide.", "Densities of states are of both spins, and are converged to about 5%, except beside narrow peaks and in dips. Those at the Fermi level are averaged over about 0.1 eV, so beside a steep edge they take in its tail.", "The rest of the states lies in shells that aren't named, such as most elements' outer s, or in no orbital, as between the atoms. Most metals' empty p shells aren't projected on, so their neighbours' counts and shares take in part of that weight.", "The d shell of Am is wide enough to take in part of the neighbours' states, so its weight in the filled states and at the Fermi level can be too high.", "These states are calculated without spin–orbit coupling, which would split I 5p.", "The remaining notes are on the crystal's structure and ground state.", "Nearly all the compounds of Am from which the hull is built are copies of like elements' compounds, so a missing competing phase is likelier than usual.", "A partly filled 5f shell has several states in r²SCAN, and a calculation can end in one that is up to 0.1 eV per atom above the lowest, with another gap and another ranking of the magnetic orders. An order of the 5f electrons can distort a crystal far more here than it really does: in our tests it strained a cubic one by 3.5%. In our tests against measurement, r²SCAN bound trivalent americium too weakly, by about 0.8 eV for each Am atom, and tetravalent by 0.4. So it can make americium divalent where it really isn't.", "The ground state's moments on americium are the spins alone, without the orbital moments that spin–orbit coupling brings. In trivalent americium, the usual kind, the orbital moment cancels the spin, so americium may really have no moment.", "r²SCAN puts the filled 5f levels of americium too high and the empty ones too low, which can close a gap.", "r²SCAN+U+rVV10 can choose the wrong magnetic order, or give one to a crystal that really has none."], "caution": "The crystal's structure or ground state is in some doubt; see the notes after the results.", "structure": {"cell": {"a": 7.086, "b": 12.281, "c": 7.342, "beta": 89.65}, "sites": [["Mn", "2a", 0, 0, 0], ["Am", "2c", 0, 0, 0.5], ["I", "4i", 0.3279, 0, 0.7648], ["I", "8j", 0.1639, 0.1642, 0.2342]], "relaxed_in": "r²SCAN+U+rVV10 (U = 1.7 eV on Mn)", "starting_structure": "a guess, made by putting other elements into another crystal's structure, with its cell estimated from like compounds, by learned potentials and a fit to DFT's volumes"}, "values": {"filled_shells": {"Mn 3d": {"electrons_per_atom": 5.3, "centre_eV": -3.94, "lower_mark_eV": -4.3, "upper_mark_eV": -1.8}, "Am 6d": {"electrons_per_atom": 2.2, "centre_eV": null, "lower_mark_eV": null, "upper_mark_eV": -1.1}, "Am 5f": {"electrons_per_atom": 6.3, "centre_eV": -1.14, "lower_mark_eV": -1.8, "upper_mark_eV": -0.5}, "I 5p": {"electrons_per_atom": 5.2, "centre_eV": -1.64, "lower_mark_eV": -3.1, "upper_mark_eV": -0.3}}, "states_at_the_fermi_level_per_eV_per_atom": 0.38, "mean_states_per_eV_per_atom_in_ranges_from_the_fermi_level": {"−1.5 to 0 eV": 1.69, "−0.3 to 0 eV": 1.4, "0 to 0.3 eV": 0.49, "0 to 1.5 eV": 0.17}, "shares_at_the_fermi_level_percent": {"I 5p": 83, "Am 5f": 12, "Mn 3d": 4, "Am 6d": 1, "the rest": 1}, "states_at_the_fermi_level_per_eV_per_atom_of_its_element": {"Mn 3d": 0.13, "Am 6d": 0.019, "Am 5f": 0.36, "I 5p": 0.42}}, "ground_state": {"method": "r²SCAN+U+rVV10", "program": "our DFT code", "energy_above_hull_meV_per_atom": 93, "magnetic_order": "antiferromagnetic", "kind_of_order_is_decided_in_this_method": false}, "notes_on_the_results": {"notes": ["Part of Am 6d lies far down, among the s bands, which pull its lower mark down to −11.9 eV, and can pull its centre too, which comes out at −4.02 eV, so neither is given as a value.", "Within 1.5 eV of the Fermi level the density of states, per eV and atom and averaged over about 0.1 eV, is highest (2.41) at the lower end of that range. Within 1.5 eV of the Fermi level it is lowest (0.000) at the upper end of that range.", "The remaining notes are on the crystal's structure and ground state.", "The crystal's structure is within 0.1 Å of space group P-31m.", "The starting and relaxed structures are both distorted forms of one more symmetric crystal, but about different axes of it. The given structure, and any values by direction, are those of one domain of that distortion. A mixture of domains, or warmth, could average the distortion out.", "The electrons with a U may settle in several states, and this is the lowest that a search found in this cell.", "The crystal comes out as a metal with its U, which suits insulators: a U favours moments, and an order of charges or orbitals that would open a gap can be missed."]}, "run_times": {"this_property": ["Our DFT code, r²SCAN+U+rVV10 single point with density of states (16 atoms, 75 k-points, 540-point k-mesh for the density of states, spin-polarised): 4.2 min on 16 vCPUs (Intel Xeon)."]}}